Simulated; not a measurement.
{"formula": "Cu2CdSiTe4", "space_group": "I-42m", "property": "electric field gradients and quadrupole couplings", "method": {"name": "r²SCAN+rVV10", "program": "dft", "known_error": "In our tests on 74 crystals, 83 quadrupole couplings of various elements lay typically 10% from the measured ones, and within 25% four times in five, though small ones can be far off."}, "notes": ["The gradients are for atoms at rest. Vzz is the tensor's principal value of largest size. A coupling is the size of eQVzz/h, for the isotope's tabulated quadrupole moment Q (Stone, IAEA, INDC(NDS)-0833, 2021).", "Spin–orbit coupling is left out, which can move the gradients at and beside Te. In our tests it moved some heavy elements' by next to nothing, and Bi's in Bi₂Se₃ by over half.", "The remaining notes are on the crystal's structure and ground state.", "r²SCAN+rVV10 puts Cu's and Ag's filled d levels too high, so such a compound's gap is typically 0.6 to 1.1 eV too narrow, and can close.", "With spin–orbit coupling a gap in r²SCAN+rVV10 is usually too narrow, so it needn't be nearer the real one than the gap without."], "structure": {"cell": {"a": 6.117, "c": 11.784}, "sites": [["Cu", "4d", 0, 0.5, 0.25], ["Cd", "2a", 0, 0, 0], ["Si", "2b", 0, 0, 0.5], ["Te", "8i", 0.2299, 0.2299, 0.3651]], "relaxed_in": "r²SCAN+rVV10", "starting_structure": "a calculated one from the Materials Project"}, "values": {"sites": {"Cu": {"Vzz_1e21_V_per_m2": -0.48, "asymmetry": 0.0, "Vzz_axis": "along c", "isotope": "63Cu", "quadrupole_coupling_size_MHz": 2.56, "highest_NQR_line_MHz": 1.28}, "Cd": {"Vzz_1e21_V_per_m2": 3.5, "asymmetry": 0.0}, "Si": {"Vzz_1e21_V_per_m2": -0.096, "asymmetry": 0.0}, "Te": {"Vzz_1e21_V_per_m2": 38.8, "asymmetry": 0.32}}}, "ground_state": {"method": "r²SCAN+rVV10", "program": "dft", "energy_above_hull_meV_per_atom": 6, "magnetic_order": "none"}, "notes_on_the_results": {"notes": ["By Löwdin's projections, Cu's d orbitals hold 9.84 electrons, and dxy + dx²−y² − (dxz + dyz)/2 − dz² is −0.02, with z along the axis of Vzz. These counts move charge from anions to cations, so they compare only between sites with like neighbours, and to about 0.03 electron. A positive imbalance makes Vzz more positive, but uneven p orbitals, which aren't counted, often outweigh it."]}, "run_times": {"this_property": ["r²SCAN+rVV10 single point with electric field gradients (8 atoms, 200 k-points): 45 s on 4 vCPUs (Intel Xeon).", "r²SCAN+rVV10 single point (8 atoms, 200 k-points): 25 s on 4 vCPUs (AMD EPYC).", "Together these used 4.7 vCPU-minutes."]}}